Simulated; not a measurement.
{"formula": "SrCaSi2", "space_group": "Amm2", "property": "orbital make-up of the electronic states", "method": {"name": "r²SCAN, with Löwdin's projections of the states", "program": "our DFT code", "known_error": "In our tests on 61 crystals, our DFT code and VASP agreed within 0.05 eV on a centre and 1 point on a share nine times in ten, but another choice of orbitals often changes a share by 10 to 60% of itself, and typically moves a centre by 0.1 eV, or by 0.3 for an early metal's d and 0.7 for a metal's p."}, "notes": ["Our DFT code projects the states on free atoms' orbitals, made orthogonal by Löwdin's method, and our own script averages over energy, so counts and shares are approximate.", "A shell's centre is the mean energy of the middle 80% of its filled states, over all its element's atoms, and its marks are the means around their 10% and 90% points. Its count includes its share of the bonds, so a formally empty shell has one too.", "Energies are from the Fermi level, and states are counted down to −17 eV. A shell may have gaps between its marks, so its centre is a mean and needn't be a level. Weight in a distant band can pull a mark far out, and the centre too.", "Densities of states are of both spins, and are converged to about 5%, except beside narrow peaks and in dips. Those at the Fermi level are averaged over about 0.1 eV, so beside a steep edge they take in its tail.", "The rest of the states lies in shells that aren't named, such as most elements' outer s, or in no orbital, as between the atoms. Most metals' empty p shells aren't projected on, so their neighbours' counts and shares take in part of that weight.", "The empty d shells of Sr and Ca are projected on for the shares, and not for the counts.", "The d shells of Sr and Ca are wide enough to take in part of the neighbours' states, so their weight at the Fermi level can be too high."], "values": {"filled_shells": {"Si 3p": {"electrons_per_atom": 3.6, "centre_eV": -2.69, "lower_mark_eV": -6.1, "upper_mark_eV": -1.0}}, "states_at_the_fermi_level_per_eV_per_atom": 0.31, "mean_states_per_eV_per_atom_in_ranges_from_the_fermi_level": {"−1.5 to 0 eV": 0.32, "−0.3 to 0 eV": 0.28, "0 to 0.3 eV": 0.4, "0 to 1.5 eV": 0.55}, "shares_at_the_fermi_level_percent": {"Sr 4d": 36, "Si 3p": 25, "Ca 3d": 24, "the rest": 15}, "states_at_the_fermi_level_per_eV_per_atom_of_its_element": {"Sr 4d": 0.45, "Ca 3d": 0.3, "Si 3p": 0.16}}, "structure": {"cell": {"a": 3.977, "b": 4.672, "c": 11.096}, "sites": [["Sr", "2a", 0, 0, 0], ["Ca", "2b", 0.5, 0, 0.2757], ["Si", "2a", 0, 0, 0.7101], ["Si", "2b", 0.5, 0, 0.5793]], "relaxed_in": "r²SCAN", "starting_structure": "a calculated one from the Open Quantum Materials Database"}, "ground_state": {"method": "r²SCAN", "program": "our DFT code", "energy_above_hull_meV_per_atom": 13, "magnetic_order": "none"}, "notes_on_the_results": {"notes": ["Within 1.5 eV of the Fermi level the density of states, per eV and atom and averaged over about 0.1 eV, is highest (0.63) at +1.10 eV. Within 1.5 eV of the Fermi level it is lowest (0.18) at −0.45 eV."]}, "run_times": {"this_property": ["Our DFT code, r²SCAN single point with density of states, 2 runs (4 atoms, 576 k-points, 3,825-point k-mesh for the density of states): 14 to 17 s each on 16 vCPUs (AMD EPYC).", "Of these, the runs added for the analysis of the shells (methods run: r²SCAN) used 3.7 vCPU-minutes.", "Of these, the runs added for the analysis of the Fermi level (methods run: r²SCAN) used 4.5 vCPU-minutes.", "A calculation may also rest on runs that weren't added for it."]}}